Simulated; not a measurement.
{"material": "amorphous Al₆₀Ti₂₀Sr₁₃Hf₇ oxide", "family": "amorphous high-κ oxides", "design": {"base": "Al", "second": "Sr", "second_percent": 13, "third": "Hf", "third_percent": 7, "fourth": "Ti", "fourth_percent": 20, "nitrogen": 0}, "nominal_atomic_percent": {"Al": 23.35, "Hf": 2.72, "O": 61.09, "Sr": 5.06, "Ti": 7.78}, "method": "One cell of this glass, which learned potentials quenched from the melt and DFT then relaxed. One cell's values scatter about the glass's. Springs kept the hot anions from pairing. So fast a quench leaves more disorder than a real glass has, and the composition may really crystallise or unmix. VASP then calculated the cells in r²SCAN+rVV10 at one k-point, without spin. A cell counts as relaxed if no force is over 0.15 eV/Å. A learned potential proposes how the ions follow a strain or a field, and directions in which it slides are pinned. That can leave one cell's modulus a fifth too high. The moduli are Voigt's averages, an upper bound. Neighbours are counted within 1.32 times the cation's usual distance to its three nearest anions, and their means are over the cations. The mean bond length averages each kind of bond's median. The formation energy is from the elements' crystals and molecules, whose runs had their own cutoff and k-meshes, with no correction. The electrons' responses are plain r²SCAN's. The spectrum is of independent electrons on a finer mesh, with the empty bands raised by HSE06's shift. Tauc's line is fitted where α is 30,000 to 200,000 per cm, and no gap is given where it ends well below the cells' lowest transitions. The index is at 633 nm, from ε∞ in a finite field, with that spectrum's dispersion.", "check_against_measurements": {"summary": "Against measurements on dense films and bulk glasses of oxides and oxynitrides, this method's mean error, and its root-mean-square error in a change, were: density 1% low and 5% (45 cases); Young's modulus 18% low and 21% (29 cases); index 1% high and 3% (34 cases); dielectric constant κ 3% low and 37% (76 cases); Tauc gap 13% low and 23% (31 cases, and 1 with no value). Over amorphous materials of all sorts, they were 1% high and 2% for 50 bond lengths, and 1% high and 13% for 53 coordination numbers. No formation energy or thermal conductivity was compared.", "properties": {"density": {"bar": "met", "least_change_taken_as_resolved": "12%"}, "Young's modulus": {"bar": "missed, with an error in a change of 21% (23% among films), against a bar of 11% and 64% for predicting no change", "least_change_taken_as_resolved": "26%"}, "refractive index": {"bar": "missed, with an error in a change of 4.1% among films, against a bar of 3.5% and 19% for predicting no change", "least_change_taken_as_resolved": "7%"}, "dielectric constant κ": {"bar": "missed, with an error in a change of 37% (45% among films), against a bar of 15% and 90% for predicting no change", "least_change_taken_as_resolved": "57%"}, "Tauc gap": {"bar": "missed, with an error in a change of 23%, against a bar of 9% and 39% for predicting no change", "least_change_taken_as_resolved": "26%"}, "mean bond length": {"bar": "missed, with an error in a change of 2.7% among films, against a bar of 2% and 22% for predicting no change", "least_change_taken_as_resolved": "4%"}, "mean coordination number": {"bar": "missed, with an error in a change of 13% (15% among films), against a bar of 10% and 69% for predicting no change", "least_change_taken_as_resolved": "17%"}}}, "atoms_in_the_cell": {"Al": 24, "Hf": 3, "O": 63, "Sr": 5, "Ti": 8}, "density_g_per_cm3": 4.118, "youngs_modulus_gpa": 99.114, "mean_coordination": 5.175, "mean_bond_length_angstrom": 2.006, "formation_energy_ev_per_atom": -3.302, "static_dielectric_constant": 13.149, "refractive_index": 1.852, "tauc_gap_ev": 4.533, "bulk_modulus_gpa": 90.944, "shear_modulus_gpa": 37.59, "electronic_dielectric_constant": 3.336, "hse06_gap_between_levels_at_gamma_ev": 4.493, "failures": [], "structure_from_the_learned_potential": {"cubic_cell_side_angstrom": 10.67, "positions_angstrom": {"Al": [[6.551, 2.546, 9.254], [3.826, 6.697, 6.487], [7.334, 4.707, 4.593], [8.532, 8.045, 1.784], [1.663, 5.629, 4.719], [9.795, 4.368, 6.127], [1.298, 7.827, 6.999], [8.204, 9.451, 3.895], [5.118, 2.055, 3.636], [8.799, 3.827, 9.339], [1.827, 10.498, 0.356], [9.514, 7.034, 4.82], [5.545, 6.614, 0.644], [1.398, 2.726, 9.764], [10.622, 10.009, 5.827], [3.812, 2.032, 7.982], [6.428, 7.583, 5.158], [0.065, 5.376, 8.791], [6.659, 5.404, 7.808], [4.143, 8.713, 1.262], [1.427, 10.455, 8.271], [5.101, 9.902, 3.733], [10.439, 10.51, 2.324], [8.246, 6.892, 9.933]], "Hf": [[1.948, 8.171, 3.406], [4.526, 5.438, 3.178], [8.701, 8.592, 7.515]], "O": [[4.199, 5.547, 10.375], [6.518, 9.027, 4.156], [8.622, 9.801, 2.178], [9.098, 8.439, 9.62], [2.211, 7.121, 5.613], [6.978, 4.367, 9.181], [2.581, 6.082, 3.166], [1.104, 1.012, 9.62], [5.528, 2.273, 7.844], [9.166, 2.83, 5.518], [6.391, 0.604, 10.072], [3.73, 5.262, 5.218], [4.693, 7.212, 2.126], [10.364, 8.101, 6.044], [6.809, 4.379, 6.317], [7.319, 6.941, 8.442], [7.923, 3.938, 3.087], [3.544, 9.179, 4.084], [0.959, 3.337, 3.344], [7.963, 7.528, 5.957], [8.263, 3.149, 0.384], [0.596, 0.994, 5.381], [0.495, 9.517, 3.673], [8.94, 5.384, 4.993], [5.447, 0.697, 4.685], [3.534, 2.781, 6.385], [0.367, 6.643, 3.878], [3.447, 1.647, 3.34], [10.624, 3.583, 9.462], [3.107, 2.959, 9.274], [1.726, 9.251, 9.594], [8.578, 7.719, 3.496], [0.076, 9.886, 0.645], [5.09, 7.852, 6.218], [5.498, 3.623, 4.324], [5.348, 2.789, 10.665], [10.036, 7.469, 1.17], [2.999, 7.486, 7.91], [8.197, 2.241, 8.624], [6.218, 6.093, 4.234], [1.875, 5.169, 8.753], [4.699, 8.01, 10.409], [9.689, 1.278, 3.069], [1.913, 3.402, 0.666], [0.807, 4.581, 5.799], [6.116, 1.885, 2.198], [1.598, 9.552, 6.664], [1.514, 6.784, 0.105], [3.145, 0.444, 7.904], [1.334, 0.923, 1.804], [7.287, 7.259, 0.715], [4.844, 5.428, 7.465], [8.899, 10.178, 5.294], [3.78, 3.796, 2.093], [10.201, 10.211, 7.727], [0.311, 7.191, 8.406], [9.386, 5.576, 10.088], [5.945, 5.048, 1.522], [3.593, 0.417, 0.223], [5.212, 9.976, 1.951], [2.436, 8.97, 1.581], [7.324, 9.879, 7.755], [9.383, 4.815, 7.736]], "Sr": [[7.488, 1.266, 6.442], [2.926, 0.494, 5.431], [0.125, 5.223, 1.658], [8.974, 0.366, 9.863], [5.03, 9.298, 8.37]], "Ti": [[3.847, 3.826, 0.2], [4.813, 4.012, 6.152], [2.166, 2.464, 2.333], [10.417, 2.202, 4.362], [5.271, 0.838, 0.733], [7.047, 3.497, 1.619], [2.758, 6.496, 9.481], [0.256, 8.172, 10.341]]}}, "structure_relaxed_by_dft": {"cubic_cell_side_angstrom": 10.669, "positions_angstrom": {"Al": [[6.543, 2.542, 9.255], [3.825, 6.687, 6.487], [7.326, 4.706, 4.592], [8.526, 8.054, 1.781], [1.661, 5.616, 4.709], [9.791, 4.366, 6.124], [1.307, 7.822, 7.002], [8.202, 9.442, 3.904], [5.131, 2.051, 3.64], [8.801, 3.835, 9.338], [1.822, 10.491, 0.364], [9.508, 7.03, 4.822], [5.549, 6.625, 0.635], [1.392, 2.711, 9.766], [10.643, 9.988, 5.782], [3.8, 2.035, 7.97], [6.424, 7.576, 5.157], [0.082, 5.368, 8.794], [6.644, 5.405, 7.813], [4.138, 8.715, 1.267], [1.408, 10.452, 8.264], [5.102, 9.891, 3.734], [10.449, 10.52, 2.349], [8.247, 6.902, 9.915]], "Hf": [[1.944, 8.156, 3.409], [4.531, 5.442, 3.168], [8.701, 8.623, 7.489]], "O": [[4.19, 5.554, 10.377], [6.518, 9.014, 4.148], [8.631, 9.81, 2.195], [9.115, 8.435, 9.597], [2.208, 7.096, 5.623], [6.976, 4.364, 9.177], [2.59, 6.094, 3.167], [1.084, 0.998, 9.631], [5.518, 2.278, 7.844], [9.158, 2.83, 5.531], [6.394, 0.634, 10.071], [3.735, 5.258, 5.209], [4.698, 7.219, 2.123], [10.366, 8.076, 6.054], [6.802, 4.396, 6.318], [7.309, 6.942, 8.431], [7.915, 3.938, 3.086], [3.545, 9.163, 4.076], [0.971, 3.34, 3.328], [7.96, 7.524, 5.949], [8.288, 3.169, 0.399], [0.596, 1.004, 5.399], [0.497, 9.529, 3.728], [8.935, 5.379, 4.988], [5.449, 0.689, 4.686], [3.529, 2.774, 6.368], [0.365, 6.639, 3.88], [3.459, 1.652, 3.333], [10.629, 3.587, 9.463], [3.097, 2.947, 9.27], [1.722, 9.243, 9.598], [8.586, 7.72, 3.491], [0.076, 9.868, 0.672], [5.087, 7.846, 6.21], [5.508, 3.621, 4.322], [5.357, 2.808, 10.668], [10.022, 7.461, 1.168], [3.013, 7.496, 7.906], [8.196, 2.245, 8.633], [6.218, 6.091, 4.224], [1.896, 5.166, 8.746], [4.696, 8.021, 10.41], [9.704, 1.287, 3.103], [1.906, 3.394, 0.663], [0.806, 4.53, 5.763], [6.117, 1.891, 2.195], [1.599, 9.543, 6.654], [1.509, 6.764, 0.121], [3.121, 0.45, 7.898], [1.329, 0.911, 1.813], [7.29, 7.278, 0.701], [4.833, 5.421, 7.466], [8.896, 10.144, 5.32], [3.774, 3.812, 2.083], [10.206, 10.205, 7.717], [0.353, 7.173, 8.418], [9.384, 5.582, 10.077], [5.96, 5.065, 1.516], [3.583, 0.427, 0.226], [5.199, 9.986, 1.954], [2.426, 8.968, 1.581], [7.307, 9.894, 7.76], [9.395, 4.818, 7.733]], "Sr": [[7.492, 1.271, 6.446], [2.921, 0.492, 5.422], [0.073, 5.194, 1.647], [8.973, 0.362, 9.856], [5.011, 9.301, 8.353]], "Ti": [[3.839, 3.831, 0.193], [4.812, 4.009, 6.144], [2.173, 2.461, 2.326], [10.436, 2.225, 4.387], [5.266, 0.85, 0.735], [7.043, 3.509, 1.611], [2.745, 6.514, 9.477], [0.261, 8.166, 10.352]]}}, "run_times": ["melt and quench on the learned potential PET-MAD-S 1.6 (with VASP's single points, to correct its pressure), 6 runs (100 to 105 atoms): 5,752 to 9,079 s each on 4 vCPUs (AMD EPYC).", "r²SCAN+rVV10 relaxation in VASP, 6 runs (100 to 105 atoms): 389 to 7,884 s each on 16 vCPUs (AMD EPYC, Intel Xeon).", "r²SCAN response to a field in VASP, 4 runs (100 to 103 atoms): 958 to 1,653 s each on 16 vCPUs (AMD EPYC, Intel Xeon).", "r²SCAN+rVV10 force constants in VASP, 4 runs (100 to 103 atoms): 720 to 1,220 s each on 16 vCPUs (AMD EPYC, Intel Xeon).", "r²SCAN+rVV10 elastic constants in VASP, 5 runs (100 to 105 atoms): 732 to 1,157 s each on 16 vCPUs (AMD EPYC, Intel Xeon).", "HSE06 levels in VASP, 4 runs (100 to 103 atoms): 178 to 269 s each on 16 vCPUs (AMD EPYC, Intel Xeon).", "r²SCAN optical spectrum in VASP, 4 runs (100 to 103 atoms): 573 to 994 s each on 16 vCPUs (AMD EPYC).", "r²SCAN+rVV10 elastic constants in VASP, with no result: 1,267 s on 16 vCPUs (AMD EPYC)."]}